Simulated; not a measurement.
{"formula": "Na2Po", "space_group": "Fm-3m", "property": "refractive index and optical absorption", "method": {"name": "r²SCAN+rVV10 by independent particles, moved to HSE06's gap, without excitons, local fields, phonons or spin–orbit coupling", "program": "dft", "known_error": "In our tests on 54 crystals with direct gaps over 1.2 eV, it missed the refractive index measured below the gap by 3% on average, while Abbe numbers were about a quarter too high, and absorption near the edge was often only half the measured."}, "notes": ["The onsets share the error of HSE06's gap. We have no test against measurement on compounds of Po or At, and in our tests on 56 of Tl, Pb or Bi, HSE06 without spin–orbit coupling missed the measured gap by 0.5 eV on average, and was usually too wide.", "The remaining notes are on the crystal's structure and ground state.", "Nearly all the compounds of Po from which the hull is built are copies of like elements' compounds, so a missing competing phase is likelier than usual.", "Without spin–orbit coupling, the gap in r²SCAN+rVV10 of a compound of Pb, Bi or Po can be far wider than the real one, as it is in PbTe and Bi₂Te₃.", "With spin–orbit coupling a gap in r²SCAN+rVV10 is usually too narrow, so it needn't be nearer the real one than the gap without."], "caution": "Some of these results are doubtful; see the notes after them.", "structure": {"cell": {"a": 7.416}, "sites": [["Na", "8c", 0.25, 0.25, 0.25], ["Po", "4a", 0, 0, 0]], "relaxed_in": "r²SCAN+rVV10", "starting_structure": "a guess, made by putting other elements into another crystal's structure, with its cell estimated from like compounds, by learned potentials and a fit to DFT's volumes"}, "values": {"refractive_index_at_long_wavelengths": 2.2, "electronic_permittivity": 4.84, "refractive_index_at_589_nm": 2.54, "abbe_number": null, "onset_of_direct_absorption_at_1_per_μm_eV": 2.01, "onset_above_band_gap_eV": 0.02, "onset_of_direct_absorption_at_10_per_μm_eV": 3.04, "direct_absorption_at_589_nm_per_μm": 2.8, "efficiency_of_an_ideal_solar_cell_0.5_μm_thick_by_direct_absorption_percent": 22.1}, "ground_state": {"method": "r²SCAN+rVV10", "program": "dft", "energy_above_hull_meV_per_atom": 0, "magnetic_order": "none"}, "notes_on_the_results": {"notes": ["Every transition is moved up by 0.20 eV, which makes the least direct gap 1.99 eV, as in HSE06. That is also its band gap.", "The transition across r²SCAN+rVV10's least direct gap, at Γ, is allowed: its Kane energy 2|p|²/m is 8.77 eV, as a mean over polarisations. That is summed over the 3 transitions within about 0.03 eV of the lowest.", "Up to 9 eV, the mean ε₂, smoothed by 0.1 eV, has peaks of 9.0 at 4.3 eV and 8.8 at 5.8 eV.", "Light of 589 nm lies above the direct gap, so the index there is the real part of a complex one, which we haven't tested and which can change fast with the wavelength. The index rises by 0.0963 from 656 to 486 nm, for an Abbe number of 16.0, which doesn't count, since the crystal absorbs at or near those wavelengths.", "Sunlight (AM1.5G) offers 14.9 mA/cm² above the band gap of 1.99 eV, of which a film 500 nm thick on a mirror, with no reflection at its front, absorbs 14.2. With only the radiative loss of a perfect absorber with that gap, a film's efficiency would be 22.1%.", "Spin–orbit coupling, which is left out, narrows the least direct gap by 0.75 eV, and may move the onsets by as much. The absorption at 589 nm could then be much stronger. A solar cell's efficiency could be far from this one."]}, "run_times": {"this_property": ["HSE06 single point with band energies (3 atoms, 5×5×5 k-mesh, bands at 1 k-point): 9 s on 16 vCPUs (AMD EPYC).", "r²SCAN+rVV10 single point with independent-particle optics, 2 runs (3 atoms, 6×6×6 k-mesh): 8 s (1 k-point for the optics, 7 empty bands) and 16 s (19 empty bands, k·p interpolation between the k-points) on 4 vCPUs (AMD EPYC).", "Together these used 4.0 vCPU-minutes."]}}